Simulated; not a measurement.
{"formula": "SrFe2I8", "space_group": "C2/m", "property": "altermagnetism and spin splitting", "method": {"name": "r²SCAN+U+rVV10 (U = 2.5 eV on Fe)", "program": "dft", "known_error": "Its classing of a given order agreed with a second analysis for all 137 antiferromagnets in our tests, so it is as sure as the calculated order and structure."}, "notes": ["In the calculated order, spins are opposed in all of the Fe–Fe pairs at 5.23 Å and in none at 5.64 Å. The real crystal's pattern can be another.", "The values leave out spin–orbit coupling.", "The remaining notes are on the crystal's structure and ground state.", "In our tests on five chlorides and bromides, the gap in r²SCAN with a U was up to 1.5 eV too narrow.", "r²SCAN+U+rVV10 can choose the wrong magnetic order, or give one to a crystal that really has none."], "caution": "The crystal's structure or ground state is in some doubt; see the notes after the results.", "values": {"is_altermagnet": false, "largest_spin_moment_within_a_sphere_μB": 3.81}, "structure": {"cell": {"a": 15.408, "b": 8.549, "c": 7.165, "beta": 94.79}, "sites": [["Sr", "2a", 0, 0, 0], ["Fe", "4i", 0.178, 0, 0.6293], ["I", "4i", 0.1817, 0, 0.2709], ["I", "4i", 0.3329, 0, 0.7695], ["I", "8j", 0.0938, 0.2444, 0.7308]], "relaxed_in": "r²SCAN+U+rVV10 (U = 2.5 eV on Fe)", "starting_structure": "a calculated one from the Alexandria database"}, "ground_state": {"method": "r²SCAN+U+rVV10", "program": "dft", "energy_above_hull_meV_per_atom": 89, "magnetic_order": "antiferromagnetic"}, "notes_on_the_results": {"notes": ["It isn't an altermagnet, since a translation takes one spin's atoms to the other's, which makes the two spins' bands the same at every k-point. None of the orders that were searched is one.", "The remaining notes are on the crystal's structure and ground state.", "The crystal's relaxation moved far from the starting structure."]}}